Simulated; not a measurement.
{"formula": "YRu2Ge2", "space_group": "I4/mmm", "property": "orbital make-up of the electronic states", "method": {"name": "r²SCAN, with Löwdin's projections of the states", "program": "our DFT code", "known_error": "In our tests on 61 crystals, our DFT code and VASP agreed within 0.05 eV on a centre and 1 point on a share nine times in ten, but another choice of orbitals often changes a share by 10 to 60% of itself, and typically moves a centre by 0.1 eV, or by 0.3 for an early metal's d and 0.7 for a metal's p."}, "notes": ["Our DFT code projects the states on free atoms' orbitals, made orthogonal by Löwdin's method, and our own script averages over energy, so counts and shares are approximate.", "A shell's centre is the mean energy of the middle 80% of its filled states, over all its element's atoms, and its marks are the means around their 10% and 90% points. Its count includes its share of the bonds, so a formally empty shell has one too.", "Energies are from the Fermi level, and states are counted down to −12 eV, or −17 for Y 4d, Ge 4s and Ge 4p. A shell may have gaps between its marks, so its centre is a mean and needn't be a level. Weight in a distant band can pull a mark far out, and the centre too.", "Densities of states are of both spins, and are converged to about 5%, except beside narrow peaks and in dips. Those at the Fermi level are averaged over about 0.1 eV, so beside a steep edge they take in its tail.", "The rest of the states lies in shells that aren't named, such as most elements' outer s, or in no orbital, as between the atoms. Most metals' empty p shells aren't projected on, so their neighbours' counts and shares take in part of that weight.", "The d shell of Y is wide enough to take in part of the neighbours' states, so its weight in the filled states and at the Fermi level can be too high."], "structure": {"cell": {"a": 4.244, "c": 9.794}, "sites": [["Y", "2a", 0, 0, 0], ["Ru", "4d", 0, 0.5, 0.25], ["Ge", "4e", 0, 0, 0.3688]], "relaxed_in": "r²SCAN", "starting_structure": "a measured one from the Crystallography Open Database"}, "values": {"filled_shells": {"Y 4d": {"electrons_per_atom": 1.8, "centre_eV": -2.6, "lower_mark_eV": -7.6, "upper_mark_eV": -0.4}, "Ru 4d": {"electrons_per_atom": 7.5, "centre_eV": -2.24, "lower_mark_eV": -4.7, "upper_mark_eV": -0.6}, "Ge 4s": {"electrons_per_atom": 1.3, "centre_eV": -9.34, "lower_mark_eV": -10.7, "upper_mark_eV": -5.4}, "Ge 4p": {"electrons_per_atom": 2.8, "centre_eV": -3.56, "lower_mark_eV": -5.9, "upper_mark_eV": -1.3}}, "states_at_the_fermi_level_per_eV_per_atom": 0.44, "mean_states_per_eV_per_atom_in_ranges_from_the_fermi_level": {"−1.5 to 0 eV": 0.92, "−0.3 to 0 eV": 0.58, "0 to 0.3 eV": 0.39, "0 to 1.5 eV": 0.38}, "shares_at_the_fermi_level_percent": {"Ru 4d": 53, "Y 4d": 23, "Ge 4p": 15, "Ge 4s": 3, "the rest": 7}, "states_at_the_fermi_level_per_eV_per_atom_of_its_element": {"Y 4d": 0.49, "Ru 4d": 0.57, "Ge 4s": 0.03, "Ge 4p": 0.16}}, "ground_state": {"method": "r²SCAN", "program": "our DFT code", "energy_above_hull_meV_per_atom": 0, "magnetic_order": "none"}, "notes_on_the_results": {"notes": ["Within 1.5 eV of the Fermi level the density of states, per eV and atom and averaged over about 0.1 eV, is highest (1.23) at −1.30 eV. It stays above half of that from −2.28 to −0.53 eV. Within 1.5 eV of the Fermi level it is lowest (0.30) at +0.80 eV."]}, "run_times": {"this_property": ["Our DFT code, r²SCAN single point with density of states (5 atoms, 9×9×9 k-mesh, 17×17×17 k-mesh for the density of states): 24 s on 4 vCPUs (AMD EPYC)."]}}